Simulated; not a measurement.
{"title": "On ScF₃(100) at its fivefold site, one Sc atom takes 2 PEt₃", "sort": "ligand addition", "process": "A model of a step in thermal atomic layer etching. Materials and reagents are varied systematically, so this pair needn't be a known or workable etch.", "surface": "ScF₃(100) at its fivefold site. The reacting atom is one of the top Sc atoms, chosen for its low coordination. It starts with 5 F as neighbours, of which no F is terminal.", "notation": "Each energy is that of its equation's right side less the left, so it's negative where energy is released. What isn't in square brackets is a gas. PEt₃ is triethylphosphine.", "series": [{"series": "On fluorides and fluorinated surfaces, a metal atom takes 2 PEt₃", "what_changes": "the surface", "here": "ScF₃(100) at its fivefold site"}, {"series": "On ScF₃(100) at its fivefold site, one Sc atom takes 2 of a neutral base", "what_changes": "the ligand", "here": "PEt₃"}, {"series": "On ScF₃(100) at its fivefold site, one Sc atom takes one PEt₃ after another", "what_changes": "their number", "here": 2}], "method": {"slab": "The slab was cut from the crystal, at r²SCAN+rVV10's lattice, as a stoichiometric and nonpolar one whose ending the learned potential PET-MAD chose. Both its sides were relaxed in r²SCAN+rVV10 before its lowest atoms were held. For this record DFT relaxed all but the 35 held atoms of the slab's 120 (Sc₃₀F₉₀), in a periodic cell of 12.72 by 12.72 Å at 90° (1.62 nm²) that is 32.5 Å high.", "dft": "Plane-wave PAW DFT in our DFT code, with a cutoff of 570 eV (around which the plane waves fade out), the Γ point alone, Gaussian smearing of 0.02 eV and a dipole correction. Each gas is one molecule in a box, at the same cutoff. Structures were converged on r²SCAN+rVV10's own forces, to 0.03 eV/Å unless a doubt says otherwise, by our optimiser, in which a learned potential only chooses the next point. Each energy is then a single point with a search for lower electronic states, magnetic ones included. The values in HSE06-D3(BJ), rev-vdW-DF2, RPBE and ωB97M-V are such single points on r²SCAN+rVV10's structures, and not those methods' own minima or saddles. RPBE has no dispersion term, so can put a state that dispersion binds, as it does a large adsorbed molecule, far too high.", "search": "Each changed surface was searched with the potential PET-MAD-S 1.6, learned from r²SCAN without spin, with D3(BJ) added, in 192 to 720 relaxations from random starts, short hot dynamics, ligands placed anew and hops of anions. Only forms in which every ligand is whole and bonded to the reacting atom, and no other metal atom has moved by over 1.6 Å, were counted. Those counts include a deeper search, from new starts and with more moves of anions, for the surface with 2 PEt₃ on its Sc atom and the surface without its Sc atom and 3 F. The vacancy was also searched without the limit on moves. More starts were then made from these states' forms and their relatives' (with other ligands, or more or fewer, on this slab or a like one), and most were first relaxed and ranked with a second learned potential. Such a start led DFT to the given form of [the surface without its Sc atom and 3 F] and [the surface without its Sc atom and 3 F, with its other metal atoms free to change sites]. This record's counts and times leave out that ranking, and the starts that weren't kept. Molecules' shapes and spins were searched with the learned potential OrbMol-v2. DFT relaxed the lowest one or few of each, and its own lowest is given. A lower form may exist.", "crystal": "The bulk crystal is ScF₃ in the space group Pm-3m, relaxed in r²SCAN+rVV10, with a 5×5×5 mesh of k-points."}, "known_errors": ["This sort of step hasn't been checked against measurements on surfaces.", "A search with twice the effort and another seed led DFT to a form of one of the changed surfaces over 0.1 eV lower in 11 of 46 repeated cases (by up to 1.33 eV). Those repeats were made without any deeper search. On halides, slabs with 1.5 to 2.1 times the atoms changed 12 cases' energies by 0.076 eV on average (2.1% of their mean size), and by at most 0.22. VASP, on the same structures and where it found the same total moments, changed 26 cases' energies by 0.035 eV on average (1.3% of their mean size), and by at most 0.18. A finer k-mesh changed 24 cases' energies by 0.007 eV on average (0.2% of their mean size), and by at most 0.08.", "With two or more ligands on the atom, one search alone can miss a far lower form. ", "Molecules and crystals passed our check of the changes between like cases, against measured or tabulated enthalpies, which include the vibrations that these energies lack. r²SCAN+rVV10's mean errors, with their shares of the enthalpies' mean size, were 0.17 eV (5%) for 19 sublimations of halides, 0.10 eV (9%) for 13 gaseous dimers and adducts, 0.31 eV (33%) for 9 gas reactions that each exchange two to four F for Cl (half of it from InF₃ alone) and 0.33 eV (35%) for 4 reactions that form gaseous acetylacetonates. In the first two groups its values mostly lie above the enthalpies. On r²SCAN+rVV10's structures the four shares were 4, 8, 50 and 52% in HSE06-D3(BJ); 11, 10, 39 and 46% in rev-vdW-DF2; 43, 42, 41 and 53% in RPBE; 4, 5, 35 and 24% in ωB97M-V.", "Energies are electronic ones, extrapolated to no smearing, with no zero-point, thermal or entropy terms and no spin–orbit coupling. They hold for this slab and coverage, and the slab's size wasn't varied for this case.", "These are differences between minima. No barrier was calculated, nor any decomposition of the ligands, and each gas is the one written molecule, though some would condense or form larger ones."], "doubts": ["Some of these results are doubtful; see the notes after them."], "values": [{"quantity": "energy to take up the last ligand", "definition": "[the surface with 1 PEt₃ on its Sc atom] + PEt₃ → [the surface with 2 PEt₃ on its Sc atom]", "eV": {"r²SCAN+rVV10": 0.29, "HSE06-D3(BJ)": 0.8, "rev-vdW-DF2": 0.73, "RPBE": 2.79, "ωB97M-V": 0.43}, "agreement": "The 4 methods with dispersion agree on the sign, and span 0.51 eV, or 176% of r²SCAN+rVV10's value. RPBE, without dispersion, has the same sign as r²SCAN+rVV10."}, {"quantity": "energy for the atom to leave with its ligands", "definition": "[the surface with 2 PEt₃ on its Sc atom] → [the surface without its Sc atom and 3 F] + ScF₃(PEt₃)₂", "eV": {"r²SCAN+rVV10": 4.21, "HSE06-D3(BJ)": 4.23, "rev-vdW-DF2": 3.44, "RPBE": 0.65, "ωB97M-V": 4.18}, "agreement": "The 4 methods with dispersion agree on the sign, and span 0.79 eV, or 19% of r²SCAN+rVV10's value. RPBE, without dispersion, has the same sign as r²SCAN+rVV10."}, {"quantity": "energy for the atom to leave as its plain halide", "definition": "[the starting surface] → [the surface without its Sc atom and 3 F] + ScF₃", "eV": {"r²SCAN+rVV10": 5.04, "HSE06-D3(BJ)": 5.53, "rev-vdW-DF2": 4.78, "RPBE": 4.57, "ωB97M-V": 5.09}, "agreement": "The 4 methods with dispersion agree on the sign, and span 0.75 eV, or 15% of r²SCAN+rVV10's value. RPBE, without dispersion, has the same sign as r²SCAN+rVV10."}, {"quantity": "energy of the whole removal from this site", "definition": "[the starting surface] + 2 PEt₃ → [the surface without its Sc atom and 3 F] + ScF₃(PEt₃)₂", "eV": {"r²SCAN+rVV10": 2.63, "HSE06-D3(BJ)": 3.11, "rev-vdW-DF2": 2.61, "RPBE": 3.02, "ωB97M-V": 2.8}, "agreement": "The 4 methods with dispersion agree on the sign, and span 0.50 eV, or 19% of r²SCAN+rVV10's value. RPBE, without dispersion, has the same sign as r²SCAN+rVV10."}, {"quantity": "energy of the vacancy's healing", "definition": "[the surface without its Sc atom and 3 F] → [the surface without its Sc atom and 3 F, with its other metal atoms free to change sites]", "eV": {"r²SCAN+rVV10": -0.47, "HSE06-D3(BJ)": -0.46, "rev-vdW-DF2": -0.44, "ωB97M-V": -0.5}}, {"quantity": "energy of the whole removal from the bulk crystal", "definition": "[one Sc atom's share of the bulk crystal] + 2 PEt₃ → ScF₃(PEt₃)₂", "eV": {"r²SCAN+rVV10": 1.36, "HSE06-D3(BJ)": 1.28, "rev-vdW-DF2": 1.1, "RPBE": 0.93, "ωB97M-V": 1.49}, "agreement": "The 4 methods with dispersion agree on the sign, and span 0.39 eV, or 29% of r²SCAN+rVV10's value. RPBE, without dispersion, has the same sign as r²SCAN+rVV10."}], "notes": ["In the search for the surface with 2 PEt₃ on its Sc atom, the learned potential met a form 2.26 eV below its own lowest, in which a ligand was no longer bonded to the reacting atom, and which DFT didn't calculate. That form was passed over, so the state may be metastable.", "With 2 PEt₃, the Sc atom has moved 2.9 Å from its site.", "In r²SCAN+rVV10 the last PEt₃'s uptake costs energy. Only forms that hold it on this Sc atom were counted, so that state may be a forced one, whose energy includes the cost of opening the site, or a lower form was missed.", "The energies of leaving and removal are to the vacancy at the atom's own site. Adding the energy of healing gives them once its neighbours have moved. The healed form includes a wider rearrangement of the slab."], "states": {"about": "All of these are r²SCAN+rVV10's, unless a key names another method. An atom's number is its place in the cell, and a bonded neighbour is any atom within about 1.3 times the sum of the covalent radii. A slab's gap and edges are those of the whole thin slab at its k-points, surface states and underside included, so they aren't the material's own. Where a molecule has no bound empty level, its LUMO is a state of its box. The dipole is the whole cell's, and is positive where its positive end is on top. Numbers differ from state to state. Positions are those of the reacting atom, its ligands and their bonded neighbours, or of the atoms around a vacancy, with the vacuum along +z.", "each": [{"state": "the starting surface", "formula": "Sc₃₀F₉₀", "bonded_neighbours_Å": {"Sc23": "F70 1.92, F97 1.98, F98 1.99, F99 1.99, F92 1.99"}, "bonds_that_tie_it_to_the_surface_Å": {"Sc23": [1.92, 1.98, 1.99, 1.99, 1.99]}, "bader_charges_e": {"Sc23": 2.27}, "gap_eV": {"r²SCAN+rVV10": 5.96, "HSE06-D3(BJ)": 7.66}, "band_edges_from_the_vacuum_eV": {"r²SCAN+rVV10": {"highest_filled": -10.08, "lowest_empty": -4.12}, "HSE06-D3(BJ)": {"highest_filled": -11.18, "lowest_empty": -3.52}}, "dipole_e_Å": 0.01, "positions_Å": "Sc23 8.91 1.27 15.91; F70 8.82 1.41 13.99; F92 10.78 0.63 16.08; F97 9.55 3.12 16.28; F98 7.06 1.87 16.30; F99 8.31 -0.61 16.11"}, {"state": "the surface with 1 PEt₃ on its Sc atom", "formula": "Sc₃₀PC₆H₁₅F₉₀", "other_starts_relaxed_by_dft_lie_higher_by_eV": [0.1, 0.15], "bonded_neighbours_Å": {"Sc23": "F99 2.01, F92 2.02, F97 2.02, F98 2.02, F70 2.03, P121 2.77"}, "bonds_that_tie_it_to_the_surface_Å": {"Sc23": [2.01, 2.02, 2.02, 2.02, 2.03]}, "ligands'_bonds_to_metal_atoms_Å": ["PEt₃: P121–Sc23 2.77"], "rise_from_its_starting_place_Å": 0.19, "bader_charges_e": {"Sc23": 2.22, "P121": 1.53, "sum over the ligands": 0.18}, "gap_eV": {"r²SCAN+rVV10": 3.46, "HSE06-D3(BJ)": 4.64}, "dipole_e_Å": 0.79}, {"state": "the surface with 2 PEt₃ on its Sc atom", "formula": "Sc₃₀P₂C₁₂H₃₀F₉₀", "other_starts_relaxed_by_dft_lie_higher_by_eV": [0.06, 0.07, 0.33, 0.72], "bonded_neighbours_Å": {"Sc23": "F112 2.04, F107 2.06, F105 2.11, F97 2.13, F92 2.14, P143 2.74, P121 2.82"}, "bonds_that_tie_it_to_the_surface_Å": {"Sc23": [2.04, 2.06, 2.11, 2.13, 2.14]}, "ligands'_bonds_to_metal_atoms_Å": ["PEt₃: P121–Sc23 2.82", "PEt₃: P143–Sc23 2.74"], "rise_from_its_starting_place_Å": 1.27, "bader_charges_e": {"Sc23": 2.13, "P121": 1.52, "P143": 1.48, "sum over the ligands": 0.36}, "gap_eV": {"r²SCAN+rVV10": 3.63, "HSE06-D3(BJ)": 4.83}, "band_edges_from_the_vacuum_eV": {"r²SCAN+rVV10": {"highest_filled": -6.11, "lowest_empty": -2.48}, "HSE06-D3(BJ)": {"highest_filled": -6.66, "lowest_empty": -1.82}}, "dipole_e_Å": 1.52, "positions_Å": "Sc23 9.82 -1.15 17.18; F92 11.70 -0.33 17.80; F97 8.03 -2.14 17.78; F105 8.27 -0.84 15.78; F107 10.82 -0.37 15.55; F112 10.01 -3.00 16.33; P121 10.57 -2.71 19.40; C122 9.55 -4.24 19.43; C123 10.06 -5.43 20.24; C124 12.33 -3.23 19.29; C125 13.04 -3.68 20.57; C126 10.40 -2.03 21.10; C127 11.09 -0.67 21.24; H128 9.41 -4.53 18.39; H129 8.56 -3.91 19.78; H130 9.35 -6.25 20.17; H131 11.01 -5.79 19.84; H132 10.20 -5.18 21.29; H133 12.37 -4.05 18.57; H134 12.88 -2.40 18.84; H135 12.52 -4.49 21.07; H136 14.04 -4.02 20.31; H137 13.14 -2.86 21.29; H138 10.81 -2.75 21.81; H139 9.34 -1.94 21.31; H140 10.66 0.05 20.56; H141 12.16 -0.74 21.01; H142 10.99 -0.29 22.26; P143 8.66 1.13 18.17; C144 9.52 2.33 19.26; C145 11.00 2.55 18.97; C146 7.11 0.77 19.08; C147 7.30 -0.14 20.29; C148 8.06 2.11 16.73; C149 9.05 2.31 15.59; H150 8.97 3.27 19.18; H151 9.39 1.96 20.29; H152 11.38 3.37 19.58; H153 11.16 2.83 17.93; H154 11.59 1.65 19.17; H155 6.42 0.31 18.37; H156 6.66 1.73 19.36; H157 7.65 -1.12 19.97; H158 6.36 -0.27 20.81; H159 8.02 0.27 21.00; H160 7.71 3.07 17.12; H161 7.19 1.56 16.36; H162 10.00 2.74 15.93; H163 8.62 2.99 14.85; H164 9.29 1.35 15.11"}, {"state": "PEt₃", "formula": "PC₆H₁₅", "other_starts_relaxed_by_dft_lie_higher_by_eV": [0.1], "bader_charges_e": {"P1": 1.51}}, {"state": "the surface without its Sc atom and 3 F", "formula": "Sc₂₉F₈₇", "other_starts_relaxed_by_dft_lie_higher_by_eV": [0.4, 0.5, 0.62, 0.79], "bonded_neighbours_Å": {"Sc13": "F39 1.91, F69 2.00, F68 2.00, F70 2.00, F61 2.01", "Sc25": "F100 1.99, F109 2.03, F77 2.04, F90 2.04, F99 2.08, F101 2.21", "Sc23": "F97 2.00, F108 2.01, F95 2.02, F71 2.03, F92 2.11, F96 2.16", "Sc24": "F74 1.98, F98 2.00, F94 2.00, F108 2.13, F97 2.13, F99 2.14", "Sc28": "F86 2.00, F105 2.01, F106 2.03, F89 2.04, F109 2.11, F100 2.14", "F95": "Sc23 2.02, Sc22 2.11", "F90": "Sc25 2.04, Sc29 2.09"}, "gap_eV": {"r²SCAN+rVV10": 5.6, "HSE06-D3(BJ)": 7.32}, "dipole_e_Å": 0.18, "positions_Å": "Sc13 8.92 1.25 11.89; Sc23 7.74 -3.77 15.88; Sc24 6.18 -6.68 15.83; Sc25 3.96 2.60 15.89; Sc28 1.01 4.07 15.81; F90 2.55 1.25 15.30; F95 9.05 -5.18 15.27"}, {"state": "ScF₃(PEt₃)₂", "formula": "ScP₂C₁₂H₃₀F₃", "other_starts_relaxed_by_dft_lie_higher_by_eV": [0.1], "bonded_neighbours_Å": {"Sc1": "F2 1.89, F4 1.89, F3 1.89, P27 2.78, P5 2.78"}, "bader_charges_e": {"Sc1": 2.07, "F2": -0.76, "F3": -0.77, "F4": -0.77, "P5": 1.54, "P27": 1.55}, "homo_lumo_gap_eV": {"r²SCAN+rVV10": 5.04, "HSE06-D3(BJ)": 5.85}, "positions_Å": "Sc1 10.21 11.97 9.32; F2 9.73 11.74 7.51; F3 8.85 12.25 10.62; F4 12.03 11.93 9.84; P5 10.49 14.72 8.96; C6 9.40 15.49 7.68; C7 8.06 14.78 7.53; C8 12.18 15.21 8.45; C9 12.71 14.36 7.30; C10 10.22 15.74 10.46; C11 8.79 15.69 10.98; H12 9.28 16.55 7.92; H13 9.95 15.43 6.74; H14 7.50 14.77 8.47; H15 8.20 13.75 7.22; H16 7.44 15.29 6.79; H17 12.18 16.28 8.19; H18 12.81 15.09 9.33; H19 13.70 14.70 7.00; H20 12.06 14.40 6.43; H21 12.79 13.31 7.61; H22 10.52 16.77 10.24; H23 10.91 15.36 11.21; H24 8.71 16.22 11.93; H25 8.47 14.65 11.14; H26 8.09 16.15 10.29; P27 9.95 9.23 9.71; C28 8.43 8.80 10.65; C29 7.16 9.28 9.95; C30 9.82 8.27 8.15; C31 9.50 6.79 8.28; C32 11.28 8.40 10.65; C33 11.63 9.15 11.93; H34 8.52 9.30 11.62; H35 8.40 7.73 10.84; H36 6.28 9.06 10.55; H37 7.20 10.36 9.80; H38 7.03 8.80 8.98; H39 9.07 8.79 7.54; H40 10.77 8.43 7.63; H41 10.25 6.26 8.86; H42 9.47 6.32 7.29; H43 8.53 6.62 8.75; H44 11.00 7.36 10.87; H45 12.15 8.36 9.99; H46 11.96 10.16 11.71; H47 10.78 9.21 12.61; H48 12.44 8.64 12.47"}, {"state": "ScF₃", "formula": "ScF₃", "bonded_neighbours_Å": {"Sc1": "F3 1.84, F4 1.84, F2 1.84"}, "bader_charges_e": {"Sc1": 2.16, "F4": -0.72}}, {"state": "the surface without its Sc atom and 3 F, with its other metal atoms free to change sites", "formula": "Sc₂₉F₈₇", "other_starts_relaxed_by_dft_lie_higher_by_eV": [0.77, 0.79, 0.99, 1.0, 1.0, 1.1, 1.26], "bonded_neighbours_Å": {"Sc29": "F69 1.92, F96 1.96, F97 2.02, F91 2.02, F95 2.12", "F95": "Sc22 2.11, Sc29 2.12", "F69": "Sc29 1.92, Sc13 2.10", "F97": "Sc29 2.02, Sc23 2.17", "F96": "Sc29 1.96, Sc25 2.12", "F91": "Sc29 2.02, Sc26 2.12", "Sc26": "F81 1.95, F103 2.03, F104 2.04, F98 2.08, F109 2.09, F91 2.12", "Sc21": "F63 1.96, F105 2.04, F93 2.07, F107 2.10, F108 2.10, F92 2.10"}, "gap_eV": {"r²SCAN+rVV10": 5.53, "HSE06-D3(BJ)": 7.13}, "dipole_e_Å": 1.14}]}, "notes_on_the_results": {"doubts": ["In the surface without its Sc atom and 3 F, 3 atoms that lay over 6 Å from the site have moved by over 0.9 Å, so its energy includes a wider rearrangement, and may depend on the cell.", "Against the bulk crystal the vacancy costs 1.28 eV in r²SCAN+rVV10 but 1.83 in HSE06-D3(BJ), so its form may be peculiar to the former."]}, "run_times": ["r²SCAN+rVV10 relaxation in our DFT code, with the learned potential PET-MAD choosing the steps, 25 runs (116 to 164 atoms): 44 to 326 s each on 16 vCPUs (AMD EPYC, AMD EPYC 9755, Intel Xeon).", "r²SCAN+rVV10 single point in our DFT code, with a search for lower electronic states, 25 runs (116 to 164 atoms): 87 to 573 s each on 16 vCPUs (AMD EPYC, AMD EPYC 9755, Intel Xeon, Intel Xeon 6975P-C, Intel Xeon Platinum 8375C).", "search for low forms with the learned potential PET-MAD and D3(BJ), 5 runs (116 to 164 atoms): 1,313 to 7,161 s each on 16 vCPUs (AMD EPYC, Intel Xeon).", "search for low forms with the learned potential PET-MAD and D3(BJ), 3 runs (116 to 120 atoms): 1,536 to 3,007 s each on 32 vCPUs (AMD EPYC).", "rev-vdW-DF2 single point in our DFT code, with a search for lower electronic states, 5 runs (116 to 164 atoms): 55 to 138 s each on 16 vCPUs (AMD EPYC, AMD EPYC 9755).", "RPBE single point in our DFT code, with a search for lower electronic states, 5 runs (116 to 164 atoms): 38 to 100 s each on 16 vCPUs (AMD EPYC, AMD EPYC 9755, Intel Xeon).", "HSE06-D3(BJ) single point in our DFT code, with a search for lower electronic states, 4 runs (116 to 164 atoms): 18 to 29 s each on one H100.", "ωB97M-V single point in our DFT code, with a search for lower electronic states (120 atoms): 54 s on one H200.", "HSE06-D3(BJ) single point in our DFT code, with a search for lower electronic states (142 atoms): 493 s on 16 vCPUs (AMD EPYC).", "a run of our DFT code that needed more memory, 2 runs (48 to 142 atoms): 292 to 1,308 s each on 16 vCPUs (AMD EPYC 9755, Intel Xeon).", "ωB97M-V single point in our DFT code, with a search for lower electronic states, 4 runs (116 to 164 atoms): 52 to 63 s each on one H100.", "search for a molecule's low forms with the learned potential OrbMol-v2, 3 runs (4 to 48 atoms): 13 to 333 s each on 8 vCPUs (AMD EPYC, Intel Xeon).", "r²SCAN+rVV10 relaxation of a molecule in our DFT code, with the learned potential OrbMol-v2 choosing the steps, 5 runs (4 to 48 atoms): 16 to 98 s each on 16 vCPUs (AMD EPYC).", "r²SCAN+rVV10 single point of a molecule in our DFT code, with a search for lower electronic states, 3 runs (4 to 22 atoms): 37 to 63 s each on 8 vCPUs (AMD EPYC).", "rev-vdW-DF2 single point of a molecule in our DFT code, with a search for lower electronic states, 2 runs (4 to 22 atoms): 20 to 40 s each on 8 vCPUs (AMD EPYC).", "RPBE single point of a molecule in our DFT code, with a search for lower electronic states, 2 runs (4 to 22 atoms): 9 to 18 s each on 8 vCPUs (AMD EPYC).", "HSE06-D3(BJ) single point of a molecule in our DFT code, with a search for lower electronic states (22 atoms): 15 s on one H200.", "ωB97M-V single point of a molecule in our DFT code, with a search for lower electronic states (22 atoms): 21 s on one H200.", "r²SCAN+rVV10 single point of a molecule in our DFT code, with a search for lower electronic states, 2 runs (48 atoms): 167 to 231 s each on 16 vCPUs (Intel Xeon).", "rev-vdW-DF2 single point of a molecule in our DFT code, with a search for lower electronic states (48 atoms): 122 s on 16 vCPUs (Intel Xeon).", "RPBE single point of a molecule in our DFT code, with a search for lower electronic states (48 atoms): 39 s on 16 vCPUs (AMD EPYC).", "HSE06-D3(BJ) single point of a molecule in our DFT code, with a search for lower electronic states (48 atoms): 108 s on 16 vCPUs (AMD EPYC).", "ωB97M-V single point of a molecule in our DFT code, with a search for lower electronic states (48 atoms): 220 s on 32 vCPUs (AMD EPYC).", "HSE06-D3(BJ) single point of a molecule in our DFT code, with a search for lower electronic states (4 atoms): 24 s on 8 vCPUs (AMD EPYC).", "ωB97M-V single point of a molecule in our DFT code, with a search for lower electronic states (4 atoms): 60 s on 8 vCPUs (AMD EPYC).", "r²SCAN+rVV10 single point of the bulk crystal in our DFT code, with a search for lower electronic states (4 atoms): 5 s on 16 vCPUs (AMD EPYC).", "rev-vdW-DF2 single point of the bulk crystal in our DFT code, with a search for lower electronic states (4 atoms): 4 s on 16 vCPUs (AMD EPYC).", "RPBE single point of the bulk crystal in our DFT code, with a search for lower electronic states (4 atoms): 5 s on 16 vCPUs (AMD EPYC).", "HSE06-D3(BJ) single point of the bulk crystal in our DFT code, with a search for lower electronic states (4 atoms): 13 s on one H200.", "ωB97M-V single point of the bulk crystal in our DFT code, with a search for lower electronic states (4 atoms): 16 s on one H200."]}